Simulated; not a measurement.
{"formula": "La2Ir4BiSb3", "space_group": "P-4m2", "property": "magnetic ground state among collinear orders", "method": {"name": "r²SCAN", "program": "dft", "known_error": "On metals with no moment on V to Ni or in an f shell in our tests, it told rightly whether a magnet has a net moment or is an antiferromagnet in 4 of 7, gave moments to 7 of 18 that have no magnetic order, and made weak magnets' moments several times too large. Its competing phases and elements may have used any of our builds. Put on one zero, their energies agreed within 0.13 meV per atom in nine of ten, but about one magnetic run in fifty ended in another state."}, "notes": ["The moments are spins alone, and a site's is that within a sphere whose radius is about 0.4 of its atom's shortest bond.", "A label such as Ir1 counts that element's sites, in the structure's order.", "The values with spin–orbit coupling rest on a further run, with no atom moved and the spins started along c. All the others leave it out.", "The polarisation is averaged over about 0.1 eV.", "The magnetic orders were compared without spin–orbit coupling, which is strong on Ir, and can change which is lowest.", "r²SCAN can give a metal moments that are too large, or that the real one lacks, and can choose the wrong order."], "caution": "Some of these results are doubtful; see the notes after them.", "values": {"magnetic_order": "ferromagnetic", "kind_of_order_is_decided_in_this_method": false, "net_moment_μB_per_formula_unit": 0.82, "magnetisation_T": 0.043, "site_moments_μB": {"Ir1": 0.38, "Ir2": 0.38}, "spin_polarisation_at_fermi_level_percent": 13, "with_spin_orbit": {"sizes_of_spin_moments_μB": {"Ir": {"from": 0.0, "to": 0.34}}, "net_spin_moment_μB_per_formula_unit": 0.69}, "without_it_on_the_same_k_points": {"sizes_of_spin_moments_μB": {"Ir": {"from": 0.01, "to": 0.37}}, "net_spin_moment_μB_per_formula_unit": 0.75}, "list_of_orders": [{"order": "parallel spins", "energy_meV_per_magnetic_atom": 0}, {"order": "spins opposed in none of the Ir1–Ir2 pairs at 3.24 Å, none of the Ir1–Ir1 pairs at 4.58 Å and all at 10.65 Å", "energy_meV_per_magnetic_atom": 2.1}, {"order": "spins opposed in all of the Ir1–Ir1 pairs at 4.58 Å and none at 10.65 Å (0.3 μB on only half of the Ir)", "energy_meV_per_magnetic_atom": 18.9}]}, "structure": {"cell": {"a": 4.584, "c": 10.646}, "sites": [["La", "2g", 0, 0.5, 0.2411], ["Ir", "1a", 0, 0, 0], ["Ir", "1b", 0.5, 0.5, 0], ["Ir", "2g", 0, 0.5, 0.6302], ["Bi", "1c", 0.5, 0.5, 0.5], ["Sb", "1d", 0, 0, 0.5], ["Sb", "2g", 0, 0.5, 0.8711]], "relaxed_in": "r²SCAN", "starting_structure": "a calculated one from the Alexandria database"}, "ground_state": {"method": "r²SCAN", "program": "dft", "energy_above_hull_meV_per_atom": 74}, "notes_on_the_results": {"notes": ["By their coarse meshes of k-points, the list's energies can be several meV off.", "The magnetic order is undecided, since the lowest states are too close to rank with confidence. One of them has opposed spins and no net moment, and the values are for another.", "This is the lowest state found from 11 collinear starts. The list's distances and energies, per magnetic atom, are from rougher runs with fewer k-points, on the structure relaxed from parallel spins. With the full k-points, and relaxed only where that promised a gain, the best other state lies 1.1 meV per magnetic atom higher. The list leaves out further states, from +21 up. The atoms that count as magnetic here are half of the Ir."]}}